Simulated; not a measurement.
{"formula": "CaAgO2", "space_group": "C2/m", "property": "band gap", "method": {"name": "HSE06, without phonons or spin–orbit coupling, but for the values that name the coupling", "program": "dft", "known_error": "In our one test on a compound with trivalent Cu, Ag or Au, the mixed-valent AgO, HSE06's gap was a few tenths of an eV narrower than the measured one, though it often overstates other metals' gaps between d levels."}, "notes": ["HSE06's band edges were sought on its k-mesh, at points where the ground state's bands lie at or near their edges, and where its own levels pointed to a narrower gap. So a place that symmetry doesn't fix is usually taken from those bands, and is only rough.", "The change that spin–orbit coupling makes to the gap is from HSE06 made self-consistent with it.", "Coordinates of k are in the reciprocal axes of the conventional cell."], "caution": "The crystal's structure or ground state is in some doubt; see the notes after the results.", "values": {"band_gap_eV": 0.58, "gap_type": "indirect", "valence_top_at": "near k = (0, 0.76, 0.5)", "conduction_bottom_at": "zone-boundary point k = (0.5, 0.5, −0.5)", "least_direct_gap_eV": 0.86, "least_direct_gap_at": "near k = (0.24, 0.58, −0.37)", "band_gap_with_spin_orbit_eV": 0.58, "least_direct_gap_with_spin_orbit_eV": 0.86}, "structure": {"cell": {"a": 6.818, "b": 9.211, "c": 3.403, "beta": 91.44}, "sites": [["Ag", "2a", 0, 0, 0], ["Ag", "2b", 0, 0.5, 0], ["Ca", "4f", 0.25, 0.25, 0.5], ["O", "4g", 0, 0.2286, 0], ["O", "4i", 0.2499, 0, 0.3636]], "relaxed_in": "r²SCAN", "starting_structure": "a calculated one from the Alexandria database"}, "ground_state": {"method": "r²SCAN", "program": "dft", "energy_above_hull_meV_per_atom": 0, "band_gap_eV": 0.0, "magnetic_order": "none"}, "notes_on_the_results": {"notes": ["The structure was relaxed as a metal's, since r²SCAN leaves it no gap.", "In hindsight, the test on AgO probably shows no error of HSE06's.", "The remaining notes are on the crystal's structure and ground state.", "The ground state's bands, in r²SCAN, touch or overlap only slightly, and that functional can close a real gap."]}, "run_times": {"this_property": ["HSE06 single point with band energies, 3 runs (8 atoms, 128 k-points): from 18 s (bands at 5 k-points) to 24 s (bands at 15 k-points) on 16 vCPUs (AMD EPYC), summing to 62 s.", "HSE06 single point (8 atoms, 128 k-points): 48 s on 16 vCPUs (AMD EPYC).", "r²SCAN+SOC single point with band energies (8 atoms, 250 k-points, with a search for the band edges over many further k-points): 12 s on 16 vCPUs (AMD EPYC).", "HSE06+SOC single point with band energies, 3 runs (8 atoms, 128 k-points): from 2.1 min (bands at 2 k-points) to 2.8 min (bands at 15 k-points) on 16 vCPUs (AMD EPYC), summing to 7.5 min.", "Together these used 2.5 vCPU-hours."]}}